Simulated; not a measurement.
{"formula": "Fe3Cl8", "space_group": "C2/m", "property": "relaxed structure and formation energy", "method": {"name": "r²SCAN+U+rVV10 (U = 2.5 eV on Fe)", "program": "dft", "known_error": "On oxides and halides with a U in our tests, it missed measured formation enthalpies by 0.03 eV per atom and volumes by 2% on average. Its competing phases and elements may have used any of our builds. Put on one zero, their energies agreed within 0.13 meV per atom in nine of ten, but about one magnetic run in fifty ended in another state."}, "notes": ["The hull is built from a list of measured and predicted phases of these elements, in the same method. Most of those were relaxed by a learned potential and then loosely by DFT, which in a few left the potential's cell as it was.", "The energies of the metals with a U, and of O₂, F₂ and Cl₂, each have a shift that is fitted to measured formation enthalpies.", "A label such as Fe1 counts that element's sites, in the structure's order.", "The formation energy is relative to Fe's fitted energy and Cl₂'s fitted energy.", "Our list of phases has no other structure of this formula, so none was compared.", "Its gap is called direct or indirect in the zone of the magnetic cell, which is twice as large as the crystal's primitive cell and folds its bands.", "In our tests on five chlorides and bromides, the gap in r²SCAN with a U was up to 1.5 eV too narrow.", "r²SCAN+U+rVV10 can choose the wrong magnetic order, or give one to a crystal that really has none."], "caution": "Some of these results are doubtful; see the notes after them.", "values": {"formation_energy_eV_per_atom": -1.045, "energy_above_hull_meV_per_atom": 53, "band_gap_eV": 2.11, "gap_is_direct": false, "least_direct_gap_eV": 2.14, "density_g_per_cm3": 2.7, "volume_Å3_per_atom": 25.19, "magnetic_order": "antiferromagnetic", "kind_of_order_is_decided_in_this_method": true, "net_moment_μB_per_formula_unit": 0.0, "dimensions_of_bonding": 1, "is_polar": false, "nearest_neighbours_Å": {"Fe–Cl": 2.15}, "neighbours": {"Fe1": "6 Cl at 2.48 Å [FeCl₆ octahedron]", "Fe2": "4 Cl (1 at 2.15 and 3 at 2.24 Å) [FeCl₄ tetrahedron, angles 100 to 113°]", "Cl1": "2 Fe at 2.24 and 2.48 Å (126° apart)", "Cl2": "1 Fe at 2.15 Å", "Cl3": "2 Fe at 2.24 and 2.48 Å (85° apart)"}, "shortest_distances_of_other_pairs_Å": {"Fe–Fe": 3.2}, "lowest_mixture_of_other_formulas": [{"formula": "FeCl3", "space_group": "R-3", "share_of_atoms": 0.727, "formation_energy_eV_per_atom": -1.054, "structure_is_from": "the Materials Project"}, {"formula": "FeCl2", "space_group": "C2/m", "share_of_atoms": 0.273, "formation_energy_eV_per_atom": -1.217, "structure_is_from": "the Materials Project"}], "energy_above_that_mixture_meV_per_atom": 53}, "structure": {"cell": {"a": 12.605, "b": 7.394, "c": 5.955, "beta": 86.91}, "sites": [["Fe", "2a", 0, 0, 0], ["Fe", "4i", 0.1728, 0, 0.3756], ["Cl", "4i", 0.1648, 0, 0.7522], ["Cl", "4i", 0.3378, 0, 0.2669], ["Cl", "8j", 0.0824, 0.2319, 0.2367]], "relaxed_in": "r²SCAN+U+rVV10 (U = 2.5 eV on Fe)", "before_relaxation": {"source": "a calculated one from the Open Quantum Materials Database", "space_group": "C2/m", "cell": {"a": 13.101, "b": 8.028, "c": 5.894, "beta": 91.57}, "sites": [["Fe", "2a", 0, 0, 0], ["Fe", "4i", 0.163, 0, 0.3919], ["Cl", "4i", 0.1581, 0, 0.7751], ["Cl", "4i", 0.3212, 0, 0.3091], ["Cl", "8j", 0.0757, 0.2158, 0.2388]]}}, "notes_on_the_results": {"notes": ["DFT reaches this structure both by itself and after a learned potential has taken the relaxation's first steps. No distortion of lower symmetry was looked for, except any that an order of spins or orbitals brings, so the crystal may be unstable against one.", "Through its 6 Cl, Fe1 shares edges with 2 Fe, and corners with 2 Fe (Fe–Cl–Fe 126°). Through its 4 Cl, Fe2 shares an edge with 1 Fe, and a corner with 1 Fe (Fe–Cl–Fe 126°).", "The strongest bonds, judged by their lengths, form chains, and the shortest contact between those is Cl–Cl at 3.66 Å.", "Occupations of the d shells' natural orbitals, out of 1 for each spin, with U = 2.5 eV on Fe: Fe1, majority 1.00 × 4, 0.99 and minority 0.94, 0.14, 0.11, 0.03 × 2; Fe2, majority 1.00 × 4, 0.99 and minority 0.26, 0.25, 0.24, 0.13, 0.12.", "The electrons with a U may settle in several states, and this is the lowest that a search found in this cell."]}, "run_times": {"relaxation_and_ground_state": ["The learned potential PET-OMat, first guess at the structure, which DFT may not use (11 atoms): 12 s on 4 vCPUs (AMD EPYC).", "r²SCAN+U+rVV10 single point, 25 runs: from 7 s (11 atoms, 24 k-points, spin-polarised, light settings) to 68 s (11 atoms, 60 k-points, spin-polarised, light settings) on 4 vCPUs, summing to 7.5 min.", "r²SCAN+U+rVV10 single point, 6 runs (spin-polarised, light settings): from 5 s (22 atoms, 16 k-points) to 10 s (22 atoms, 32 k-points) on 16 vCPUs, summing to 40 s.", "r²SCAN+U+rVV10 search for the lowest filling of the orbitals, 3 runs (9 k-points, spin-polarised, light settings): from 33 s to 88 s (both of those: 11 atoms) on 4 vCPUs (Intel Xeon 6975P-C), summing to 3.0 min.", "r²SCAN+U+rVV10 relaxation, 2 runs (11 atoms, spin-polarised): 50 s (30 k-points, 9 steps) and 51 s (150 k-points, 2 steps) on 4 vCPUs (Intel Xeon 6975P-C).", "r²SCAN+U+rVV10 relaxation, 3 runs (11 atoms, spin-polarised): from 8 s (30 k-points, 2 steps) to 10 s (24 k-points, 6 steps) on 16 vCPUs (AMD EPYC), summing to 26 s.", "r²SCAN+U+rVV10 relaxation, 2 runs (22 atoms, spin-polarised): 4 s (75 k-points, 2 steps) and 5 s (18 k-points, 6 steps) on one H100 GPU.", "r²SCAN+U+rVV10 single point with band energies (22 atoms, 75 k-points, bands at 47 k-points, spin-polarised): 4 s on one H100 GPU.", "r²SCAN+U+rVV10 single point with band energies (22 atoms, 75 k-points, bands at 36 k-points, spin-polarised): 32 s on 16 vCPUs (Intel Xeon).", "Together these used 76 vCPU-minutes and 12 s of an H100."]}}